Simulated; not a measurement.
{"formula": "Mn6FeZnN2", "space_group": "P4/mmm", "property": "magnetic moments under pressure", "method": {"name": "r²SCAN, from cells of slightly less and more volume with the shape and atoms relaxed, at 0 K", "program": "dft", "known_error": "In our tests of r²SCAN on three strongly magnetic metals, the net moment's fall with pressure was within 12% of the measured one in two of them, but three times too small in YFe₂, and in 29 crystals whose d ln m/d ln V was 1 or more, another meta-GGA found no magnetic order in half, and typically differed by a factor of two in the rest."}, "notes": ["r²SCAN can give V, Cr or Mn moments that are too large, or that the real metal lacks, and may then make it far too soft. In one test, on ten metals in which a third or more of the atoms were of those elements and had at least 1 μB, three bulk moduli were 24 to 43% below the measured ones, and the rest within 18%.", "The remaining notes are on the crystal's structure and ground state.", "r²SCAN can give a metal moments that are too large, or that the real one lacks, and can choose the wrong order.", "r²SCAN's large moments on Mn made several metals' volumes over 5% too large in our tests.", "r²SCAN puts the magnetic metals Cr, Fe and Co too low in energy beside many of their compounds, so this crystal's energy above the hull may be too high."], "caution": "The crystal's structure or ground state is in some doubt; see the notes after the results.", "structure": {"cell": {"a": 3.957, "c": 7.758}, "sites": [["Mn", "1a", 0, 0, 0], ["Mn", "1d", 0.5, 0.5, 0.5], ["Mn", "4i", 0, 0.5, 0.2571], ["Fe", "1b", 0, 0, 0.5], ["Zn", "1c", 0.5, 0.5, 0], ["N", "2g", 0, 0, 0.2531]], "relaxed_in": "r²SCAN", "starting_structure": "a calculated one, made by putting other elements into a structure from the Materials Project or the Crystallography Open Database and relaxing it with the learned potential PET-OMat"}, "values": {"log_moment_slope_with_log_volume": 0.79, "hydrostatic_bulk_modulus_GPa": 123}, "ground_state": {"method": "r²SCAN", "program": "dft", "energy_above_hull_meV_per_atom": 26, "magnetic_order": "antiferromagnetic", "kind_of_order_is_decided_in_this_method": false}, "notes_on_the_results": {"notes": ["With 2% less and more volume (steps of 0.02 in ln V), and the shape and atoms relaxed, in the same magnetic order, the pressure changes by +2.54 and −2.38 GPa, which is a bulk modulus of 123 GPa. Each 1% of volume changes a by 0.33% and c by 0.34%.", "The integral of the spin density's size, which is 2.49 μB per atom, changes by −1.64% when squeezed and by +1.53% when stretched, so d ln m/d ln V is 0.79.", "The remaining notes are on the crystal's structure and ground state.", "The magnetic order is undecided, since the lowest states are too close to rank with confidence.", "In its magnetic order, a distortion shifts atoms by up to 0.03 Å, which is averaged out in the structure that is given."]}, "run_times": {"this_property": ["r²SCAN relaxation in a fixed cell, 5 runs (20 atoms, 392 k-points, spin-polarised): from 37 s (1 step) to 51 s (5 steps) on 16 vCPUs, summing to 3.7 min."]}}